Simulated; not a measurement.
{"formula": "Na3SbO3", "space_group": "I-43m", "property": "point defect", "of": {"defect": "interstitial O"}, "method": {"name": "HSE06 supercell at one k-point, with the atoms held where r²SCAN left them after a search in PBEsol, and corrected for its size", "program": "VASP 6.6.1, with our DFT code for the band gap and the permittivities, and pydefect 0.10.1 for the correction", "known_error": "This sort of defect wasn't checked systematically, but donors' levels deeper than 0.1 eV were 0.3 eV from measured ones on average, and anion vacancies' 0.5 eV; it binds localised holes less deeply than our study in r²SCAN, by up to 2 eV in the widest gaps."}, "notes": ["Each charge's spin was chosen at a k-point that splits degenerate levels, and in PBEsol unless another came close there, so a higher one may be the true one. Only its likeliest places were calculated, so a lower one may have been missed. Only the nearest neighbours are listed, so longer bonds may be left out.", "The remaining notes are on the crystal's structure and ground state.", "The gap in r²SCAN is typically 20 to 30% too narrow, by our tests."], "caution": "Some of these results are doubtful; see the notes after them.", "structure": {"cell": {"a": 9.465}, "sites": [["Na", "24g", 0.1216, 0.1216, 0.3972], ["Sb", "8c", 0.3547, 0.3547, 0.3547], ["O", "24g", 0.1304, 0.1304, 0.6486]], "relaxed_in": "r²SCAN", "starting_structure": "a calculated one from the Materials Project"}, "values": {"host_band_gap_eV": 4.08, "stable_charges": null, "transition_levels": [{"charges": "+2/0", "above_valence_band_eV": null, "below_conduction_band_eV": null}, {"charges": "0/-1", "above_valence_band_eV": 2.35, "below_conduction_band_eV": 1.73}, {"charges": "-1/-2", "above_valence_band_eV": 3.05, "below_conduction_band_eV": 1.03}]}, "ground_state": {"method": "r²SCAN", "program": "our DFT code", "energy_above_hull_meV_per_atom": 0, "magnetic_order": "none"}, "notes_on_the_results": {"notes": ["Charges from +4 to −2 were calculated, in a supercell of 56 atoms whose images lie 9.5 Å apart. There, at one mean-value k-point, away from Γ, VASP relaxed 23 defect structures with PBEsol, and then, with r²SCAN, the best at each charge that the defect held. A relaxation stops, often at its first step in the second functional, once it is predicted to gain under 4 meV more in the first or 8 meV in the second, and that gain is counted. One that runs out of steps may have up to 50 meV left. The size correction (after Kumagai and Oba) uses a static permittivity of 6.5.", "VASP then ran HSE06 on five of the defect's structures and on the perfect cell, with the atoms held. Those are the states that were stable in r²SCAN or might become so, and the hybrid hasn't tested any other charge. The valence-band top is the perfect cell's highest level, moved by r²SCAN's step from its k-point to the true top, and the gap of 4.1 eV is HSE06's by our DFT code. These values leave out spin–orbit coupling, which narrows the ground state's gap by 0.05 eV.", "As the Fermi level rises through the gap, the defect's charge seems to go from +2 to 0, then −1, then −2. (+2/0) isn't settled: at a charge of +1, its electron might trap itself in so polar a crystal, and no distortion that would trap it was calculated. Whatever that state's energy, the charges +2 and 0 cross 0.28 eV above the valence-band top and 3.81 eV below the conduction-band bottom. The charge of 0 may not be stable at all, since the state at a charge of +1 may lie lower. (0/−1) lies 2.35 eV above the valence-band top and 1.73 eV below the conduction-band bottom. (−1/−2) lies 3.05 eV above the valence-band top and 1.03 eV below the conduction-band bottom.", "Counting from the valence-band top, the study from r²SCAN's energies, in the same gap, has (+2/0) unsettled at 0.19 eV; (0/−1) unsettled at 1.83 eV; (−1/−2) at 3.20 eV. That study's energy at a charge of −1 isn't plain r²SCAN's, whose self-interaction tends to spread a carrier. The trapped hole's energy is taken from its orbital, as calculated in the same structure without that carrier.", "At a charge of −2, it has 3 Na at 2.28 to 2.35 Å and 3 Sb at 2.30 to 2.64 Å. At a charge of −1, with one unpaired electron and 87% of the atoms' spin on two O and one Sb, it has 1 Sb at 2.02 Å and 3 Na at 2.30 to 2.39 Å. At a charge of 0, it has 1 Sb at 1.87 Å and 3 Na at 2.43 to 2.48 Å. At a charge of +2, it has 2 Sb at 1.96 Å.", "With self-interaction taken out, the study in r²SCAN traps a hole 3.20 eV from the valence-band top, at a charge of −1. Methods can differ by half an eV or more on such a carrier, even on one structure.", "HSE06 often makes so wide a gap too narrow, by a few tenths of an eV or, in the widest, by over 2 eV, so levels may lie further from one edge or both than is given, and one just inside the true gap may be missed."]}, "run_times": {"this_property": ["Our DFT code, HSE06 single point with band energies (28 atoms, 3×3×3 k-mesh, bands at 2 k-points): 69 s on 16 vCPUs (AMD EPYC).", "Our DFT code, r²SCAN single point with band energies (28 atoms, 4×4×4 k-mesh, bands at 4 k-points): 17 s on 4 vCPUs (AMD EPYC).", "Our DFT code, r²SCAN DFPT Γ-point phonons, permittivity and Born charges with their ground state (28 atoms, 3×3×3 k-mesh, further k-points of its own for the field's response): 50 s on 16 vCPUs (AMD EPYC).", "pydefect, finite-size charge corrections, 32 runs: 2 to 4 s each on 4 vCPUs (AMD EPYC), summing to 78 s.", "Its runs, timed or not, include those on the perfect crystal, and the semilocal search for the defect's structures."]}}